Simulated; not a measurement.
{"formula": "Hf3Ni4Bi2Sb2", "space_group": "I-42m", "property": "Bader charges", "method": {"name": "r²SCAN, with Bader's analysis of the density", "program": "our DFT code", "known_error": "In our tests on over 100 crystals, our DFT code's and VASP's mean charges of an element differed by 0.01 e in the median, and by about 0.3 e at most, in perchlorates, where our DFT code's match a calculation with all the electrons."}, "notes": ["A Bader charge is not an oxidation state: in a salt it's usually smaller, and in an alloy it also counts how the atoms share the space.", "Our own script averages the atoms' charges, and gives any maximum of the density on a bond between two like atoms of a non-metal or metalloid to those atoms.", "The values leave out spin–orbit coupling.", "The remaining notes are on the crystal's structure and ground state.", "Without spin–orbit coupling, the gap in r²SCAN of a compound of Pb, Bi or Po can be far wider than the real one, as it is in PbTe and Bi₂Te₃."], "structure": {"cell": {"a": 6.09, "c": 12.142}, "sites": [["Hf", "2a", 0, 0, 0], ["Hf", "4d", 0, 0.5, 0.25], ["Ni", "8i", 0.2375, 0.2375, 0.1335], ["Bi", "4c", 0, 0.5, 0], ["Sb", "4e", 0, 0, 0.2618]], "relaxed_in": "r²SCAN", "starting_structure": "a calculated one from the Open Quantum Materials Database"}, "values": {"mean_charges_e": {"Hf": 1.59, "Ni": -0.78, "Bi": -0.44, "Sb": -0.39}, "mean_basin_volumes_Å3": {"Hf": 14.8, "Ni": 16.6, "Bi": 30.4, "Sb": 26.7}}, "ground_state": {"method": "r²SCAN", "program": "our DFT code", "energy_above_hull_meV_per_atom": 0, "magnetic_order": "none"}, "run_times": {"this_property": ["Our DFT code, r²SCAN single point with Bader charges (11 atoms, 200 k-points): 52 s on 4 vCPUs (AMD EPYC)."]}}